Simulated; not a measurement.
{"formula": "ZnTiF6", "space_group": "Fm-3m", "property": "effective masses", "method": {"name": "r²SCAN without spin–orbit coupling or phonons, as the bare bands' conductivity masses, averaged over each edge's carriers at 300 K", "program": "The DFT code and BoltzTraP2 26.3.1"}, "notes": ["The distance to the next band is the least at one k-point, among the states within 0.1 eV of the edge.", "Values are capped at 50 mₑ. A heavier mass is only rough, and the interpolation's noise can make it far too light.", "The remaining notes are on the crystal's structure and ground state.", "The gap of a halide in r²SCAN is typically 25 to 35% too narrow, by our tests."], "caution": "Some of these results are doubtful; see the notes after them.", "structure": {"cell": {"a": 7.756}, "sites": [["Zn", "4a", 0, 0, 0], ["Ti", "4b", 0.5, 0.5, 0.5], ["F", "24e", 0.2591, 0, 0]], "relaxed_in": "r²SCAN", "starting_structure": "a calculated one from the Open Quantum Materials Database"}, "values": {"electron_mass_mₑ": 29, "electron_density_of_states_mass_mₑ": "over 50", "conduction_bottom_at": "L", "distance_to_the_next_conduction_band_eV": 0.0, "hole_mass_mₑ": 1.5, "hole_density_of_states_mass_mₑ": 13, "effective_density_of_valence_states_at_300_K_per_cm3": 1.2e+21, "valence_top_at": "L", "distance_to_the_next_valence_band_eV": 0.0}, "ground_state": {"method": "r²SCAN", "program": "dft", "energy_above_hull_meV_per_atom": 8, "magnetic_order": "none"}, "notes_on_the_results": {"notes": ["Electrons, whose edge lies at L: 29.2 mₑ in all directions. Their density-of-states mass, with all bands and valleys, is 55 mₑ. At the edge's own wavevector, the next band lies 0.07 eV higher. Among the states within 0.1 eV of the edge, that vertical distance falls to zero.", "Two bands meet at the valence top, to within 5 meV.", "The remaining notes are on the crystal's structure and ground state.", "The crystal lies 8 meV per atom above another structure of this formula, one from the Materials Project in space group R-3."], "on_the_method": {"known_error": "We have no test on bands as narrow as its electrons', whose masses depend strongly on the functional, and whose real carriers often hop as small polarons, while in our tests the holes' masses of nine semiconductors were 13% off HSE06's."}}, "run_times": {"this_property": ["r²SCAN single point with band energies, 4 runs (8 atoms, 5×5×5 k-mesh): from 4 s (bands at 22 k-points) to 6 s (bands at 253 k-points) on 4 vCPUs (AMD EPYC), summing to 19 s.", "r²SCAN single point with band energies, 2 runs (8 atoms, 5×5×5 k-mesh, bands at 320 k-points): 7 to 8 s each on 16 vCPUs (AMD EPYC).", "BoltzTraP2, band interpolation and Boltzmann transport (8 atoms, 5 bands, 462 irreducible k-points): 20 s on 4 vCPUs (AMD EPYC).", "Together these used 6.6 vCPU-minutes."]}}